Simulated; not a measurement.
{"formula": "MgGaAlTe2Se2", "space_group": "P1", "property": "infrared spectrum", "method": {"name": "r²SCAN+rVV10, from the harmonic vibrations at Γ and the Born charges, with the response to a field in r²SCAN", "program": "dft", "known_error": "In our tests of r²SCAN on 200 measured infrared and Raman lines of 41 crystals, half of the frequencies were within 1.6% and nine in ten within 7%, soft ones worst, but no intensity was compared with a measurement."}, "notes": ["By symmetry, the optical modes are 18A, seen in both Raman and infrared spectra.", "Only a few kinds of bond are examined in naming a mode's motion, so it may also stretch others.", "The lines are at their harmonic, transverse frequencies. Stability away from Γ wasn't calculated. Intensities are areas, averaged over directions and for a mole of the formula as it's written. A relative one has the largest as 100. Only the main shares of the kinetic energy are given.", "The values leave out spin–orbit coupling.", "The remaining notes are on the crystal's structure and ground state.", "The gap in r²SCAN+rVV10 is typically 20 to 30% too narrow, by our tests."], "caution": "Some of these results are doubtful; see the notes after them.", "values": {"infrared_active_lines": 18, "strongest_line_cm-1": 243, "its_intensity_km_per_mol": 371, "total_intensity_km_per_mol": 1917, "highest_polar_longitudinal_frequency_cm-1": 368, "lines": [{"frequency_cm-1": 69, "symmetry": "A", "relative_intensity": 1, "raman_active": true, "kinetic_energy": "Te 61%, Se 24%"}, {"frequency_cm-1": 71, "symmetry": "A", "relative_intensity": 2, "raman_active": true, "kinetic_energy": "Te 51%, Se 33%"}, {"frequency_cm-1": 89, "symmetry": "A", "relative_intensity": 1, "raman_active": true, "kinetic_energy": "Te 39%, Se 25%, Ga 22%"}, {"frequency_cm-1": 98, "symmetry": "A", "relative_intensity": 0, "raman_active": true, "kinetic_energy": "Te 43%, Se 26%, Ga 22%"}, {"frequency_cm-1": 99, "symmetry": "A", "relative_intensity": 2, "raman_active": true, "kinetic_energy": "Te 44%, Se 31%"}, {"frequency_cm-1": 116, "symmetry": "A", "relative_intensity": 0, "raman_active": true, "kinetic_energy": "Se 61%, Te 35%"}, {"frequency_cm-1": 117, "symmetry": "A", "relative_intensity": 3, "raman_active": true, "kinetic_energy": "Se 61%, Te 29%"}, {"frequency_cm-1": 153, "symmetry": "A", "relative_intensity": 0, "raman_active": true, "kinetic_energy": "Se 52%, Te 43%"}, {"frequency_cm-1": 175, "symmetry": "A", "relative_intensity": 0, "raman_active": true, "kinetic_energy": "Se 52%, Te 38%"}, {"frequency_cm-1": 209, "symmetry": "A", "relative_intensity": 33, "raman_active": true, "kinetic_energy": "Ga 64%, Te 31%"}, {"frequency_cm-1": 219, "symmetry": "A", "relative_intensity": 31, "raman_active": true, "kinetic_energy": "Ga 52%, Se 39%", "motion": "stretches Ga–Se"}, {"frequency_cm-1": 234, "symmetry": "A", "relative_intensity": 19, "raman_active": true, "kinetic_energy": "Ga 46%, Se 39%", "motion": "stretches Ga–Se"}, {"frequency_cm-1": 243, "symmetry": "A", "relative_intensity": 100, "raman_active": true, "kinetic_energy": "Mg 71%"}, {"frequency_cm-1": 257, "symmetry": "A", "relative_intensity": 60, "raman_active": true, "kinetic_energy": "Mg 83%"}, {"frequency_cm-1": 277, "symmetry": "A", "relative_intensity": 93, "raman_active": true, "kinetic_energy": "Mg 58%, Al 20%, Se 19%"}, {"frequency_cm-1": 299, "symmetry": "A", "relative_intensity": 20, "raman_active": true, "kinetic_energy": "Al 63%, Mg 24%"}, {"frequency_cm-1": 340, "symmetry": "A", "relative_intensity": 77, "raman_active": true, "kinetic_energy": "Al 85%", "motion": "stretches Al–Se"}, {"frequency_cm-1": 349, "symmetry": "A", "relative_intensity": 72, "raman_active": true, "kinetic_energy": "Al 83%", "motion": "stretches Al–Se"}]}, "structure": {"cell": {"a": 5.929, "b": 5.993, "c": 6.935, "alpha": 114.31, "beta": 114.51, "gamma": 90.22}, "sites": [["Mg", "1a", 0, 0, 0], ["Ga", "1a", 0.5007, 0.4612, 0.0058], ["Al", "1a", 0.7255, 0.2263, 0.5034], ["Te", "1a", 0.1303, 0.5826, 0.7235], ["Te", "1a", 0.8858, 0.8428, 0.2822], ["Se", "1a", 0.3891, 0.3687, 0.2694], ["Se", "1a", 0.5996, 0.1052, 0.7407]], "relaxed_in": "r²SCAN+rVV10", "starting_structure": "a calculated one from the Open Quantum Materials Database"}, "ground_state": {"method": "r²SCAN+rVV10", "program": "dft", "energy_above_hull_meV_per_atom": 45, "magnetic_order": "none"}, "notes_on_the_results": {"notes": ["The second strongest line, at 277 cm⁻¹, is 93% as strong as the strongest, so a small error could make them change places.", "The Born charges, as means over directions and each element's atoms, are 2.05 for Mg, 2.58 for Ga, 2.44 for Al, −1.53 for Te and −2.00 for Se. A line's dipole needn't follow from the mean Born charges, since their principal values run from −2.05 to −0.64 for Te and from −2.74 to −1.07 for Se."]}, "run_times": {"this_property": ["r²SCAN+rVV10 finite-difference Γ-point phonons with their ground state (7 atoms, 96 k-points): 96 s on 16 vCPUs (AMD EPYC).", "r²SCAN DFPT permittivity and Born charges with their ground state (7 atoms, 96 k-points, further k-points of its own for the field's response): 27 s on 16 vCPUs (AMD EPYC).", "Together these used 33 vCPU-minutes."]}}